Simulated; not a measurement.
{"formula": "Hf4IrSi", "space_group": "P4/mcc", "property": "Mössbauer parameters", "of": {"nucleus": "193Ir"}, "method": {"name": "r²SCAN", "program": "dft", "known_error": "These runs use's own PAW data, which differ from the ground state's."}, "notes": ["Spin–orbit coupling is left out, which can move the gradients at and beside Hf and Ir. In our tests it moved some heavy elements' by next to nothing, and Bi's in Bi₂Se₃ by over half."], "structure": {"cell": {"a": 6.499, "c": 5.457}, "sites": [["Hf", "8m", 0.1616, 0.3353, 0], ["Ir", "2a", 0, 0, 0.25], ["Si", "2c", 0.5, 0.5, 0.25]], "relaxed_in": "r²SCAN", "starting_structure": "a calculated one from the Alexandria database"}, "values": {"sites": {"Ir": {"isomer_shift_mm_per_s": 2.26, "quadrupole_splitting_mm_per_s": -4.49, "Vzz_1e21_V_per_m2": -29.1, "asymmetry": 0, "Vzz_axis": "along c (towards a neighbouring Ir)"}}}, "ground_state": {"method": "r²SCAN", "program": "dft", "energy_above_hull_meV_per_atom": 94, "magnetic_order": "none"}, "notes_on_the_results": {"notes": ["The parameters are for atoms at rest. Velocities are for the γ ray of 73 keV. The splitting has the sign of eQVzz, for the ground level's tabulated quadrupole moment Q of +751 mb (Stone, IAEA, INDC(NDS)-0833, 2021).", "By Löwdin's projections in the DFT code, Ir's d orbitals hold 7.97 electrons, and dxy + dx²−y² − (dxz + dyz)/2 − dz² is +0.05, with z along the axis of Vzz. These counts move charge from anions to cations, so they compare only between sites with like neighbours, and to about 0.03 electron. A positive imbalance makes Vzz more positive, but uneven p orbitals, which aren't counted, often outweigh it.", "The isomer shift is against Ir metal, from the density at the nucleus by a straight line that is fitted to the measured shifts of 7 sites. So few sites make the known error itself unsure, and five of them are complex ions, which we calculated in salts of our own choice."]}, "run_times": {"this_property": ["r²SCAN single point with electric field gradients (12 atoms, 784 k-points): 96 s on 4 vCPUs (Intel Xeon).", "r²SCAN single point with electric field gradients on a coarser k-mesh as a check (12 atoms, 384 k-points): 59 s on 4 vCPUs (Intel Xeon).", "r²SCAN single point (12 atoms, 384 k-points): 24 s on 4 vCPUs (AMD EPYC).", "Together these used 12 vCPU-minutes."]}}